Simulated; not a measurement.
{"formula": "MnNi3", "space_group": "Cmmm", "property": "magnetocrystalline anisotropy and orbital moments", "method": {"name": "r²SCAN with spin–orbit coupling, in the projected form, by second variation, summed by tetrahedra", "program": "dft", "known_error": "On 20 ferromagnetic metals in our tests, given their measured structures and orders, it had the measured easy direction for 16 and the anisotropy constant within a factor of two for 10, but another order can reverse its sign. r²SCAN has no unique form for spins that can tilt. On 60 random magnets with small cells, in the DFT code but with smearing, older PAW data and coarser k-meshes, the spin–orbit part in its multicollinear form, which we trust less, differed from the projected form's by a median of 21%, and had the other sign for 6. In the projected form, second variation came within 10% of self-consistent runs for 56 of the 58 of those that had both."}, "notes": ["The anisotropy field is 2K/M, the magnetic hardness is √(K/μ₀M²), and the bound on the energy product is for a coercivity as large as that field.", "The anisotropy is for 0 K, and includes the dipolar energy. We haven't tested the orbital moments against measurements.", "An element's sites are numbered as they come in the structure.", "The remaining notes are on the crystal's structure and ground state.", "r²SCAN can give a metal moments that are too large, or that the real one lacks, and can choose the wrong order."], "structure": {"cell": {"a": 5.053, "b": 6.897, "c": 2.586}, "sites": [["Mn", "2a", 0, 0, 0], ["Ni", "2b", 0.5, 0, 0], ["Ni", "4f", 0.25, 0.25, 0.5]], "relaxed_in": "r²SCAN", "starting_structure": "a calculated one from the Alexandria database"}, "values": {"anisotropy_constant_MJ_per_m3": 0.14, "anisotropy_energy_meV_per_magnetic_atom": 0.0099, "easy_axis": "a", "hard_axis": "b", "direction_is_clear_of_the_k_point_error": true, "anisotropy_field_T": 0.24, "magnetic_hardness_parameter": 0.28, "bound_on_the_energy_product_kJ_per_m3": 237, "spin_magnetisation_T": 1.48, "orbital_moments_μB": {"spins along a": {"Mn": 0.012, "Ni1": 0.059, "Ni2": 0.041}, "spins along c": {"Mn": 0.017, "Ni1": 0.049, "Ni2": 0.036}}}, "measured": ["Measured on Ni3Mn (L1_2, Pm-3m): magnetic anisotropy constant 0.03 MJ/m³.", "Measured on MnNi3 (Cu3Au(L1_2) type, ordered, Pm-3m): saturation magnetisation 1.09 T (extrapolated to 0 K, highest reported value).", "Measured on Ni3Mn (Pm-3m): saturation magnetisation 1.09 T (0 K, atomically ordered, absolute saturation)."], "ground_state": {"method": "r²SCAN", "program": "dft", "energy_above_hull_meV_per_atom": 92, "magnetic_order": "ferromagnetic"}, "notes_on_the_results": {"notes": ["Spin–orbit coupling is added to the collinear state by second variation. In r²SCAN the spin moments within atomic spheres are Mn 3.52, Ni1 0.85, Ni2 0.76 μB. The magnetic atoms are taken to be those of Mn, Ni1 and Ni2.", "The easiest direction is a. Spins along c cost 0.0099 meV per magnetic atom more, and along b, the hardest, 0.0392. The barrier between the first two is K = 0.141 MJ/m³, to within about 0.057 from the k-points and how they are summed.", "In meV per magnetic atom, the energy along c less that along a is made of +0.0228 from spin–orbit coupling in second variation with smearing, +0.0019 from removing the smearing and −0.0148 from the dipolar fields between the atoms (without a sample's shape). Half the change in each element's spin–orbit energy is Mn −0.0318, Ni +0.0543. That splits what two elements cause together equally between them, and would add up to the first part if second order were exact.", "Orbital moments are means over a site's atoms, projected on orthogonalised (Löwdin) atomic orbitals, in second variation, and positive where parallel to the atom's spin.", "The dipolar part is summed over the spin density of the run without spin–orbit coupling. It leaves out each atom's field on itself, taking an atom to be all the points that lie nearest to it. With touching spheres as the atoms, it would be −0.0151 meV per magnetic atom, in place of −0.0148.", "In its projected form, r²SCAN sees the spin density only along the direction that is being tested, so a tilt of the spins away from that direction has no exchange field.", "The finest k-mesh has 8,000 points. The directions' energies are summed on it by tetrahedra, which have no smearing but converge more slowly with the k-mesh. The density, the spin and orbital moments and the elements' shares have a Gaussian smearing of 0.1 eV. The PAW data and the cutoff, of 528 eV, are the defaults of the DFT code.", "The remaining notes are on the crystal's structure and ground state.", "The crystal lies 92 meV per atom above another structure of this formula, a measured one (COD 1523338) in space group Pm-3m."]}, "run_times": {"this_property": ["r²SCAN single point (4 atoms, 1,000 k-points, spin-polarised): 11 s on 4 vCPUs (Intel Xeon).", "NumPy and SciPy, dipolar sum over the spin density: 1 s on 4 vCPUs (Intel Xeon).", "r²SCAN single point with force-theorem magnetic anisotropy, continued from the converged state (4 atoms, 1,000 k-points, 8,000-point k-mesh for the non-self-consistent bands, spin-polarised): 2.0 min on 4 vCPUs (Intel Xeon).", "Together these used 9.0 vCPU-minutes."]}}